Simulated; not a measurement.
{"formula": "TlNiAlF6", "space_group": "P312", "property": "electric field gradients and quadrupole couplings", "method": {"name": "r²SCAN+U (U = 2.4 eV on Ni)", "program": "our DFT code", "known_error": "In our tests on 74 crystals, none a known magnet or with a U, 83 quadrupole couplings lay typically 10% from the measured ones, but small ones can be far off, and in four salts with nearly degenerate d orbitals Fe's Mössbauer splittings were mostly 1.6 to 3 times too large."}, "notes": ["The gradients are for atoms at rest. Vzz is the tensor's principal value of largest size. A coupling is the size of eQVzz/h, for the isotope's tabulated quadrupole moment Q (Stone, IAEA, INDC(NDS)-0833, 2021).", "Spin–orbit coupling is left out, which can move the gradients at and beside Tl. In our tests it moved some heavy elements' by next to nothing, and Bi's in Bi₂Se₃ by over half.", "The gradient at Ni is less sure than the known error says. In our repeats of gradients over 0.3 × 10²¹ V/m² that passed our other checks, our DFT code's and VASP's sizes differed by over a quarter at 17 of 48 sites of Ni and 12 of 44 of Ir, against 4% of all others.", "We haven't compared a gradient at Tl with measurement, so the known error doesn't cover it.", "The gradients are those of the magnetic state, whose order, uneven filling of the orbitals or slight distortion can give a site a gradient or an asymmetry that the structure's symmetry forbids. Where it makes a site's atoms differ, the largest is given. An NQR line leaves out the hyperfine field of that order, which would split it.", "The remaining notes are on the crystal's structure and ground state.", "In our tests on five chlorides and bromides, the gap in r²SCAN with a U was up to 1.5 eV too narrow. We have tested no fluoride, whose gap may be several eV too narrow.", "r²SCAN+U can choose the wrong magnetic order, or give one to a crystal that really has none."], "caution": "The crystal's structure or ground state is in some doubt; see the notes after the results.", "values": {"sites": {"Tl": {"Vzz_1e21_V_per_m2": -9.29, "asymmetry": 0.0}, "Ni": {"Vzz_1e21_V_per_m2": 0.84, "asymmetry": 0.0, "isotope": "61Ni", "quadrupole_coupling_size_MHz": 3.27, "highest_NQR_line_MHz": 1.64}, "Al": {"Vzz_1e21_V_per_m2": 0.2, "asymmetry": 0.0, "Vzz_axis": "along c", "isotope": "27Al", "quadrupole_coupling_size_MHz": 0.726, "highest_NQR_line_MHz": 0.218}, "F": {"Vzz_1e21_V_per_m2": -6.47, "asymmetry": 0.75}}}, "structure": {"cell": {"a": 5.124, "c": 6.088}, "sites": [["Tl", "1a", 0, 0, 0], ["Ni", "1d", "1/3", "2/3", 0.5], ["Al", "1f", "2/3", "1/3", 0.5], ["F", "6l", 0.3892, 0.0283, 0.6693]], "relaxed_in": "r²SCAN+U (U = 2.4 eV on Ni)", "starting_structure": "a calculated one from the Alexandria database"}, "ground_state": {"method": "r²SCAN+U", "program": "our DFT code", "energy_above_hull_meV_per_atom": 37, "magnetic_order": "ferromagnetic", "kind_of_order_is_decided_in_this_method": false}, "notes_on_the_results": {"notes": ["By Löwdin's projections, Al's p orbital along the axis of Vzz holds 0.37 electrons, and the two across it 0.38 each on average. These counts move charge from anions to cations, so they compare only between sites with like neighbours, and to about 0.03 electron. In our tests an imbalance of under 0.2 electron followed the gradient poorly.", "The remaining notes are on the crystal's structure and ground state.", "The crystal lies 37 meV per atom above another structure of this formula, one built by analogy with a form of CsNiAlF₆, in space group Imma.", "The magnetic order is undecided, since the lowest states are too close to rank with confidence.", "The gap depends on the order: in r²SCAN+U and on the same k-points, another state, with opposed spins and no net moment, has a gap that is 0.16 eV wider."]}, "run_times": {"this_property": ["Our DFT code, r²SCAN+U single point with electric field gradients (9 atoms, 384 k-points, spin-polarised): 32 s on 4 vCPUs (Intel Xeon).", "Our DFT code, r²SCAN+U single point (9 atoms, 384 k-points, spin-polarised): 47 s on 4 vCPUs (Intel Xeon).", "Together these used 5.3 vCPU-minutes."]}}